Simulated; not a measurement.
{"formula": "SrMg11Cu", "space_group": "C2/m", "property": "relaxed structure and formation energy", "method": {"name": "r²SCAN", "program": "dft", "known_error": "On alloys and other crystals with few anions or none in our tests, it missed measured formation enthalpies by 0.05 eV per atom and volumes by 1.5% on average. Its competing phases and elements may have used any of our builds. Put on one zero, their energies agreed within 0.13 meV per atom in nine of ten, but about one magnetic run in fifty ended in another state."}, "notes": ["A learned potential took the relaxation's first steps, and DFT finished it. No distortion of lower symmetry was looked for, except any that an order of spins or orbitals brings, so the crystal may be unstable against one.", "The hull is built from a list of measured and predicted phases of these elements, in the same method. Most of those were relaxed by a learned potential and then loosely by DFT, which in a few left the potential's cell as it was.", "In our tests the cohesive energies of 22 transition metals missed by 0.4 eV per atom on average, and a compound carries its elements' errors in proportion.", "The states at the Fermi level are averaged over about 0.1 eV.", "A label such as Mg1 counts that element's sites, in the structure's order.", "The formation energy is relative to fcc Sr (ferromagnetic in r²SCAN, unlike the real metal; the moments lower that metal by about 8 meV per Sr atom), hcp Mg and fcc Cu.", "Our list of phases has no other structure of this formula, so none was compared."], "structure": {"cell": {"a": 5.731, "b": 14.566, "c": 7.746, "beta": 109.87}, "sites": [["Sr", "2a", 0, 0, 0], ["Mg", "2c", 0, 0, 0.5], ["Mg", "4e", 0.25, 0.25, 0], ["Mg", "8j", 0.0976, 0.3946, 0.2281], ["Mg", "8j", 0.1798, 0.1732, 0.3604], ["Cu", "2d", 0, 0.5, 0.5]], "relaxed_in": "r²SCAN", "before_relaxation": {"source": "a calculated one from the Alexandria database", "space_group": "C2/m", "cell": {"a": 5.687, "b": 14.675, "c": 7.78, "beta": 109.16}, "sites": [["Sr", "2a", 0, 0, 0], ["Mg", "2c", 0, 0, 0.5], ["Mg", "4e", 0.25, 0.25, 0], ["Mg", "8j", 0.0965, 0.3947, 0.2277], ["Mg", "8j", 0.1761, 0.1744, 0.3602], ["Cu", "2d", 0, 0.5, 0.5]]}}, "values": {"formation_energy_eV_per_atom": -0.03, "energy_above_hull_meV_per_atom": 30, "cohesive_energy_eV_per_atom": 1.92, "band_gap_eV": 0.0, "states_at_fermi_level_per_eV_per_atom": 0.48, "unenhanced_sommerfeld_coefficient_mJ_per_K2_per_mol_of_atoms": 1.13, "density_g_per_cm3": 2.29, "volume_Å3_per_atom": 23.39, "magnetic_order": "none", "dimensions_of_bonding": 3, "is_polar": false, "nearest_neighbours_Å": {"Mg–Cu": 2.81, "Mg–Mg": 2.87, "Sr–Mg": 3.62}, "neighbours": {"Sr": "18 Mg at 3.62 to 3.91 Å and 2 Cu at 3.96 Å", "Mg1": "2 Cu at 2.87 Å, 8 Mg (4 at 2.97 and 4 at 3.06 Å) and 2 Sr at 3.87 Å [icosahedron]", "Mg2": "10 Mg at 2.87 to 3.23 Å and 2 Sr at 3.91 Å [icosahedron]", "Mg3": "1 Cu at 2.81 Å, 9 Mg at 2.97 to 3.37 Å and 2 Sr at 3.62 and 3.68 Å [distorted icosahedron]", "Mg4": "12 Mg at 3.02 to 3.63 Å, 1 Cu at 3.09 Å and 1 Sr at 3.64 Å", "Cu": "10 Mg (4 at 2.81, 2 at 2.87 and 4 at 3.09 Å) and 2 Sr at 3.96 Å [icosahedron]"}, "lowest_mixture_of_other_formulas": [{"formula": "Sr2Mg17", "space_group": "P6_3/mmc", "share_of_atoms": 0.731, "formation_energy_eV_per_atom": -0.053, "structure_is_from": "the Materials Project"}, {"formula": "Mg2Cu", "space_group": "Fddd", "share_of_atoms": 0.231, "formation_energy_eV_per_atom": -0.095, "structure_is_from": "the Materials Project"}, {"formula": "Mg", "share_of_atoms": 0.038}], "energy_above_that_mixture_meV_per_atom": 30}, "notes_on_the_results": {"notes": ["The relaxed crystal is itself among the listed phases, one from Alexandria.", "No moments survive from a start with parallel spins."]}, "run_times": {"relaxation_and_ground_state": ["The learned potential PET-MAD, first guess at the structure, which DFT may not use (13 atoms): 16 s on 4 vCPUs (AMD EPYC).", "r²SCAN single point, 4 runs (13 atoms): from 19 s (120 k-points, light settings) to 33 s (120 k-points, spin-polarised, light settings) on 4 vCPUs, summing to 1.7 min.", "r²SCAN relaxation (13 atoms, 160 k-points, 4 steps): 3 s on one H100 GPU.", "r²SCAN relaxation (13 atoms, 375 k-points, 4 steps): 25 s on 16 vCPUs (Intel Xeon).", "r²SCAN single point with band energies (13 atoms, 192 k-points, bands at 243 k-points): 68 s on 4 vCPUs (Intel Xeon 6975P-C).", "Together these used 19 vCPU-minutes and 3 s of an H100."]}}